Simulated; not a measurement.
{"formula": "Ag2NiTi2Se6", "space_group": "P-31m", "property": "Bader charges", "method": {"name": "r²SCAN, with Bader's analysis of the density", "program": "our DFT code", "known_error": "In our tests on over 100 crystals, our DFT code's and VASP's mean charges of an element differed by 0.01 e in the median, and by about 0.3 e at most, in perchlorates, where our DFT code's match a calculation with all the electrons."}, "notes": ["A Bader charge is not an oxidation state: in a salt it's usually smaller, and in an alloy it also counts how the atoms share the space.", "Our own script averages the atoms' charges, and gives any maximum of the density on a bond between two like atoms of a non-metal or metalloid to those atoms.", "The remaining notes are on the crystal's structure and ground state.", "r²SCAN's large moments can open a gap in a chalcogenide or pnictide of Fe, Co or Ni that is really a metal, as FeSe is, though a real gap may also be over twice as wide.", "r²SCAN can choose the wrong magnetic order, or give one to a crystal that really has none."], "values": {"mean_charges_e": {"Ag": 0.43, "Ni": 0.7, "Ti": 1.73, "Se": -0.83}, "mean_basin_volumes_Å3": {"Ag": 19.0, "Ni": 11.2, "Ti": 9.8, "Se": 26.9}}, "structure": {"cell": {"a": 6.362, "c": 6.576}, "sites": [["Ag", "2c", "1/3", "2/3", 0], ["Ni", "1b", 0, 0, 0.5], ["Ti", "2d", "1/3", "2/3", 0.5], ["Se", "6k", 0.3259, 0, 0.2807]], "relaxed_in": "r²SCAN", "starting_structure": "a calculated one from the Alexandria database"}, "ground_state": {"method": "r²SCAN", "program": "our DFT code", "energy_above_hull_meV_per_atom": 52, "magnetic_order": "antiferromagnetic"}, "run_times": {"this_property": ["Our DFT code, r²SCAN single point with Bader charges (22 atoms, 96 k-points, spin-polarised): 37 s on 16 vCPUs (Intel Xeon)."]}}